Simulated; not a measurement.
{"reaction": "[Hf(OiPr)4]2 → 2 Hf(OiPr)4", "what": "Splitting the dimer of tetraisopropoxohafnium, in the gas", "ligands": {"OiPr": "isopropoxo"}, "about": "Each species is calculated as one uncharged molecule in vacuum, in its lowest form found, whatever its form in a real solid, liquid or vapour. Molecules are chosen to fill series, and some have never been made.", "series": ["Splitting the dimer of M(OiPr)4, in the gas", "Splitting the dimer of HfZ4, in the gas"], "method": {"program": "The DFT code, in Gaussian basis sets, with all electrons and scalar relativity (X2C).", "structures": "Shapes, conformers and spins were searched with the learned potential OrbMol-v2. The lowest few of each spin were then relaxed in PBE0-D3(BJ), which also gave the harmonic vibrations. That used x2c-TZVPPall on C and H, and the energies' basis on other atoms.", "energies": "Single points on those structures, each with a search for lower electronic states, in x2c-TZVPPall (quadruple zeta from K on) with added diffuse functions, and with no counterpoise correction. Open shells are unrestricted, and so is a singlet where that lowers it. Each species has the spin that is lowest in ωB97M-V, which is the main method. ωB97M(2) is a double hybrid.", "thermal_terms": "An ideal gas at 1 bar, of rigid rotors with PBE0-D3(BJ)'s unscaled harmonic vibrations. The entropy of modes under about 100 cm⁻¹ is damped by Grimme's formula. Only one conformer counts, so entropies and free energies of floppy molecules are rough. All the methods share these terms, and the spin–orbit shift.", "charges_and_bond_orders": "Intrinsic charges and spin populations come from the DFT code's own form of intrinsic atomic orbitals, and bond orders are Wiberg–Mayer indices in similar orbitals.", "spin_orbit_coupling": "Its shift is that of self-consistent two-component PBE0, in a triple-zeta basis with spin–orbit core potentials on heavy atoms. A light degenerate radical has its first-order lowering instead, and a free F, Cl or Br atom has its hydride's shift plus that lowering (an atom's from the DFT code's built-in PBE atom)."}, "check_against_measurements": "This reaction counts as unchecked, as the check had too few cases like it. On 20 measured enthalpies of splitting dimers (halides of Li, Na, K, Al, Ga, In, Sn and Fe, and Al2Me6), ωB97M-V is off by a mean of 5 kJ/mol (3.1%), and passes the marks that were set beforehand.", "check_of_the_search": "Of 139 random reactions that were searched again, with 2.5 times the effort and other random starts, 0 of 263 species and 2 of 32 saddles came out over 4 kJ/mol lower. The largest fall in a barrier was 41 kJ/mol (13%). The reaction enthalpies moved by a mean of 0.1 kJ/mol (0.04%). That leaves out 1 whose repeat hadn't ended.", "products_less_reactants": {"enthalpy_at_298_K_kJ_per_mol": {"ωB97M-V": 176.0, "PBE0-D3(BJ)": 151.3, "r²SCAN-D4": 151.9, "ωB97M(2)": 174.9}, "agreement": "The 4 values agree on its sign. They span 25 kJ/mol, or 14% of ωB97M-V's.", "its_parts_kJ_per_mol": {"ωB97M-V electronic energy": 182.5, "spin–orbit shift": -0.1, "PBE0-D3(BJ) zero-point energy": -9.8, "heating to 298 K": 3.5}, "PBE0-D3(BJ)_entropy_at_298_K_J_per_mol_K": 312, "ωB97M-V_Gibbs_energy_at_1_bar_kJ_per_mol": {"298 K": 83, "500 K": 21, "700 K": -39}, "D3(BJ)_dispersion's_part_of_PBE0's_value_kJ_per_mol": 76.6}, "ceilings_on_the_rate": {"method": "A rough ceiling, as no path was searched: the equilibrium constant, times the rate at which the two products would rejoin if every collision of hard spheres 5 Å across did so, and at most kT/h. A barrier to rejoining, a change of spin or the need to line up makes the real rate lower, perhaps by powers of ten. It's the forward rate alone, in the high-pressure limit, so a small molecule at a reactor's pressure can be far slower, and a surface far faster. The rates aren't checked against measurements, and an error of 10 kJ/mol changes one 8-fold at 300 °C. The methods share their entropies, whose error can be tenfold too, and isn't in the spread.", "200 °C": {"log10_of_the_rate_per_s": {"ωB97M-V": 5.9, "PBE0-D3(BJ)": 8.6, "r²SCAN-D4": 8.6, "ωB97M(2)": 6.0}, "spread_across_methods_in_powers_of_ten": 2.7, "in_ωB97M-V": {"set_by": "the products' parting", "ΔH_kJ_per_mol": 173, "log10_of_the_prefactor_of_exp(−ΔH/RT)_per_s": 25.0}}, "300 °C": {"log10_of_the_rate_per_s": {"ωB97M-V": 9.2, "PBE0-D3(BJ)": 11.4, "r²SCAN-D4": 11.4, "ωB97M(2)": 9.3}, "spread_across_methods_in_powers_of_ten": 2.3, "in_ωB97M-V": {"set_by": "the products' parting", "ΔH_kJ_per_mol": 172, "log10_of_the_prefactor_of_exp(−ΔH/RT)_per_s": 24.8}}, "400 °C": {"log10_of_the_rate_per_s": {"ωB97M-V": 11.5, "PBE0-D3(BJ)": 13.1, "r²SCAN-D4": 13.1, "ωB97M(2)": 11.5}, "spread_across_methods_in_powers_of_ten": 1.7, "at the cap that kT/h sets": ["PBE0-D3(BJ)", "r²SCAN-D4"], "in_ωB97M-V": {"set_by": "the products' parting", "ΔH_kJ_per_mol": 170, "log10_of_the_prefactor_of_exp(−ΔH/RT)_per_s": 24.7}}}, "species": [{"species": "[Hf(OiPr)4]2", "name": "tetraisopropoxohafnium dimer", "formula": "C24H56Hf2O8", "spin": "singlet", "starts_relaxed": {"by the learned potential": 112, "by DFT, until clearly higher": 4}, "in_PBE0-D3(BJ)": {"bonds_to_the_centre": [{"ligand": "OiPr", "count": 2, "binds": "bridging", "distances_Å": {"Hf–O": [2.097, 2.205]}, "sum_of_those_bonds'_orders": 0.95, "ligand's_intrinsic_charge_e": -0.39}, {"ligand": "OiPr", "count": 4, "distances_Å": {"Hf–O": 1.939}, "bond_order": 0.93, "relaxed_force_constant_N_per_m": 304, "ligand's_intrinsic_charge_e": -0.4}, {"ligand": "OiPr", "count": 2, "distances_Å": {"Hf–O": 1.925}, "bond_order": 0.96, "relaxed_force_constant_N_per_m": 323, "ligand's_intrinsic_charge_e": -0.39}], "angles_degrees": {"O–Hf–O": [70, 88, 90, 94, 98, 101, 113, 117, 125, 164]}, "distance_between_the_centres_Å": 3.513, "bond_order_between_the_centres": 0.0, "centre's_charge_e": {"intrinsic": 1.55, "Bader": 2.71}, "dipole_moment_D": 0.52, "highest_filled_level_eV": -7.18, "orbital_gap_eV": 6.93, "zero_point_energy_kJ_per_mol": 2062.9, "entropy_at_298_K_J_per_mol_K": 1160, "strongest_harmonic_infrared_bands_[cm⁻¹,km/mol]": [[1042, 425], [1201, 698], [1208, 528], [1240, 761], [3128, 538]], "atoms_Å": "Hf 0.000 0.000 0.000; C -0.755 4.073 0.473; C 0.242 3.102 -0.122; C 1.563 3.737 -0.500; O 0.454 2.012 0.778; H -0.972 4.877 -0.233; H -0.361 4.514 1.389; H -1.686 3.555 0.703; H -0.203 2.677 -1.029; H 2.229 2.983 -0.923; H 2.043 4.181 0.373; H 1.409 4.518 -1.248; C -2.573 0.121 -2.654; C -2.920 0.556 -1.242; C -3.659 1.881 -1.228; O -1.764 0.657 -0.464; H -1.927 0.865 -3.127; H -2.041 -0.833 -2.642; H -3.472 0.006 -3.264; H -3.571 -0.209 -0.793; H -3.040 2.660 -1.678; H -3.890 2.176 -0.204; H -4.593 1.814 -1.789; C -0.391 -3.830 -1.552; C -0.831 -3.195 -0.245; C -2.342 -3.208 -0.094; O -0.350 -1.893 -0.159; H 0.695 -3.802 -1.646; H -0.824 -3.290 -2.397; H -0.716 -4.872 -1.607; H -0.397 -3.780 0.581; H -2.728 -4.229 -0.104; H -2.804 -2.655 -0.915; H -2.638 -2.734 0.843; C 3.144 -1.183 -1.837; C 2.163 -0.174 -2.407; C 1.383 -0.738 -3.580; O 1.288 0.257 -1.408; H 3.688 -0.751 -0.995; H 3.868 -1.499 -2.592; H 2.606 -2.064 -1.480; H 2.728 0.703 -2.754; H 0.681 0.004 -3.961; H 0.817 -1.616 -3.262; H 2.052 -1.032 -4.391; Hf 1.431 1.843 2.626; C -0.176 -1.956 3.247; C 1.081 -1.246 2.798; C 2.078 -2.151 2.104; O 0.742 -0.142 1.956; H 0.068 -2.761 3.943; H -0.701 -2.386 2.393; H -0.840 -1.254 3.752; H 1.566 -0.826 3.686; H 2.958 -1.577 1.809; H 1.637 -2.601 1.213; H 2.397 -2.950 2.775; C 1.796 2.002 6.288; C 0.426 1.764 5.680; C -0.299 0.618 6.360; O 0.536 1.501 4.313; H 2.415 1.108 6.180; H 2.302 2.828 5.784; H 1.720 2.243 7.351; H -0.174 2.677 5.808; H 0.280 -0.304 6.261; H -1.276 0.459 5.901; H -0.444 0.822 7.423; C 3.104 5.531 3.529; C 1.708 5.106 3.113; C 0.678 5.428 4.181; O 1.688 3.747 2.821; H 3.828 5.282 2.751; H 3.397 5.015 4.447; H 3.147 6.606 3.710; H 1.442 5.661 2.200; H 0.641 6.501 4.379; H 0.929 4.912 5.111; H -0.314 5.100 3.867; C 5.036 1.965 1.222; C 4.639 1.299 2.527; C 5.195 2.030 3.734; O 3.248 1.216 2.613; H 4.612 1.424 0.374; H 6.122 1.992 1.108; H 4.659 2.991 1.197; H 5.034 0.272 2.528; H 4.883 1.536 4.655; H 4.823 3.056 3.752; H 6.287 2.056 3.707"}}, {"species": "Hf(OiPr)4", "name": "tetraisopropoxohafnium", "formula": "C12H28HfO4", "spin": "singlet", "starts_relaxed": {"by the learned potential": 52, "by DFT, until clearly higher": 2}, "in_PBE0-D3(BJ)": {"bonds_to_the_centre": [{"ligand": "OiPr", "count": 4, "distances_Å": {"Hf–O": 1.918}, "bond_order": 0.97, "relaxed_force_constant_N_per_m": 378, "ligand's_intrinsic_charge_e": -0.39}], "angles_degrees": {"O–Hf–O": [109, 110]}, "centre's_charge_e": {"intrinsic": 1.54, "Bader": 2.68}, "dipole_moment_D": 0.28, "highest_filled_level_eV": -7.36, "orbital_gap_eV": 7.09, "zero_point_energy_kJ_per_mol": 1026.5, "entropy_at_298_K_J_per_mol_K": 736, "strongest_harmonic_infrared_bands_[cm⁻¹,km/mol]": [[1052, 486], [1211, 1738], [2994, 204], [3124, 144], [3129, 311]], "atoms_Å": "Hf 0.000 0.000 0.000; C 1.742 -1.282 -3.388; C 1.019 -2.096 -2.332; C 1.944 -3.081 -1.641; O 0.440 -1.246 -1.390; H 2.159 -1.929 -4.163; H 2.560 -0.719 -2.931; H 1.058 -0.574 -3.859; H 0.211 -2.660 -2.819; H 2.763 -2.546 -1.154; H 2.371 -3.786 -2.357; H 1.401 -3.645 -0.882; C 2.559 0.912 2.973; C 2.804 0.910 1.475; C 3.842 -0.120 1.071; O 1.608 0.671 0.799; H 1.803 1.653 3.234; H 3.476 1.146 3.518; H 2.205 -0.070 3.296; H 3.165 1.905 1.180; H 3.988 -0.110 -0.010; H 3.511 -1.120 1.363; H 4.801 0.080 1.552; C -0.866 -1.655 3.584; C -1.784 -1.389 2.406; C -2.887 -0.408 2.755; O -1.044 -0.907 1.327; H -0.399 -0.723 3.913; H -0.077 -2.354 3.302; H -1.420 -2.079 4.423; H -2.245 -2.339 2.101; H -2.455 0.544 3.074; H -3.522 -0.222 1.888; H -3.510 -0.793 3.566; C -3.258 2.224 -0.616; C -1.910 2.354 -1.300; C -2.002 2.097 -2.792; O -0.996 1.474 -0.721; H -3.161 2.399 0.457; H -3.657 1.217 -0.764; H -3.974 2.942 -1.021; H -1.538 3.377 -1.144; H -1.020 2.190 -3.257; H -2.680 2.808 -3.270; H -2.375 1.087 -2.976"}}], "notes_on_the_results": {"remarks": ["The dimer is bridged by 2 OiPr."]}, "run_times": ["search over shapes, conformers and spins, with the learned potential OrbMol-v2, 2 runs (45 to 90 atoms): 563 to 6,153 s each on 4 vCPUs (AMD EPYC).", "PBE0-D3(BJ) relaxations and vibrations, in the DFT code (90 atoms): 258 s on one H200.", "single points in four functionals, with PBE0's charges and bond orders, in the DFT code (90 atoms): 104 s on one H200.", "PBE0-D3(BJ) relaxations and vibrations, in the DFT code (45 atoms): 393 s on 32 vCPUs (AMD EPYC).", "single points in four functionals, with PBE0's charges and bond orders, in the DFT code (45 atoms): 132 s on 32 vCPUs (AMD EPYC).", "PBE0 single points without and with spin–orbit coupling, in the DFT code (90 atoms): 73 s on 32 vCPUs (AMD EPYC).", "PBE0 single points without and with spin–orbit coupling, in the DFT code (45 atoms): 22 s on 16 vCPUs (AMD EPYC)."]}